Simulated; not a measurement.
{"formula": "BaSnS2", "space_group": "P2_1/c", "property": "surface energy and band edges", "of": {"face": "(0 1 0)", "termination": "BaS, with Sn at 0.12 Å beneath it as cut"}, "method": {"name": "r²SCAN+rVV10 on a slab, with HSE06 for the band edges that are marked so", "program": "dft", "known_error": "In our tests on ten faces, ionisation energies were on average 0.4 eV off in HSE06 and 0.8 in r²SCAN, and up to 1.1 and 1.7 too low (MgO), and seven faces' affinities 0.3 and 0.4 eV off on average, and up to 0.9 and 1.2; the surface energy is untested."}, "notes": ["The cut breaks 5.3 Ba–S (3.19 Å) bonds per nm², for the two new faces together.", "The slab is bare and stoichiometric. A learned potential (PET-OMat) chose its cut and starting positions, from which r²SCAN+rVV10 relaxed it, with its middle held. A reconstruction may have been missed.", "The values leave out spin–orbit coupling.", "The remaining notes are on the crystal's structure and ground state.", "The gap in r²SCAN+rVV10 is typically 20 to 30% too narrow, by our tests."], "structure": {"cell": {"a": 6.102, "b": 12.155, "c": 6.262, "beta": 97.26}, "sites": [["Ba", "4e", 0.063, 0.1188, 0.2594], ["Sn", "4e", 0.4527, 0.6317, 0.6979], ["S", "4e", 0.1311, 0.125, 0.7669], ["S", "4e", 0.4221, 0.6605, 0.1061]], "relaxed_in": "r²SCAN+rVV10", "starting_structure": "a measured one from the Crystallography Open Database", "slab": {"atoms": 32, "thickness_A": 24.3, "surface_cell": {"a": 6.1, "b": 6.26, "gamma": 97.3}}}, "values": {"surface_energy_J_per_m2": 0.36, "ionisation_energy_eV": 3.93, "electron_affinity_eV": 1.92, "ionisation_energy_hse06_eV": 4.08, "electron_affinity_hse06_eV": 1.7, "gap_at_face_eV": 2.02, "tensile_surface_stress_averaged_over_directions_N_per_m": 0.4, "outer_atoms_move_out_from_slab_middle_A": {"Ba": -0.03, "S": 0.02}}, "ground_state": {"method": "r²SCAN+rVV10", "program": "dft", "energy_above_hull_meV_per_atom": 0, "magnetic_order": "none"}, "run_times": {"this_property": ["The learned potential PET-OMat, first guess at the structure, which DFT may not use (16 atoms): 7 s on 4 vCPUs (Intel Xeon).", "The learned potential PET-OMat, screening and relaxations of candidate slabs, 3 runs (at most 128 atoms): from 67 s (1 face) to 4.4 min (14 faces) on 16 vCPUs (AMD EPYC), summing to 6.7 min.", "r²SCAN+rVV10 relaxation in a fixed cell, 7 runs (cell with vacuum): from 7 s (16 atoms, 9 k-points, 7 steps) to 34 s (48 atoms, 6 k-points, 6 steps) on 16 vCPUs, summing to 2.4 min.", "r²SCAN+rVV10 single point, 7 runs (cell with vacuum): from 5 s (16 atoms, 16 k-points) to 34 s (48 atoms, 8 k-points) on 16 vCPUs, summing to 2.3 min.", "r²SCAN+rVV10 single point, 6 runs: from 11 s (16 atoms, 4 k-points, cell with vacuum) to 28 s (16 atoms, 32 k-points) on 4 vCPUs, summing to 1.8 min.", "r²SCAN+rVV10 single point with band energies, 3 runs (cell with vacuum): from 32 s (32 atoms, 16 k-points, bands at 20 k-points) to 56 s (48 atoms, 8 k-points, bands at 14 k-points) on 16 vCPUs, summing to 2.1 min.", "r²SCAN+rVV10 single point with band energies, 2 runs (16 atoms, bands at 1 k-point): 9 s (20 k-points) and 10 s (18 k-points) on 4 vCPUs (AMD EPYC).", "HSE06 single point with band energies (16 atoms, 20 k-points, bands at 4 k-points): 26 s on 16 vCPUs (AMD EPYC).", "HSE06 single point, 3 runs (cell with vacuum): from 7 s (16 atoms, 4 k-points) to 33 s (32 atoms, 2 k-points) on 16 vCPUs, summing to 55 s.", "Together these used 4.1 vCPU-hours.", "These runs were for 4 cuts of its faces together."]}}